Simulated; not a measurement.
{"reaction": "CH2Cl2 → CH2Cl + Cl", "what": "Loss of Cl from dichloromethane as a radical, in the gas", "about": "Each species is calculated as one uncharged molecule in vacuum, in its lowest form found, whatever its form in a real solid, liquid or vapour. Molecules are chosen to fill series, and some have never been made.", "series": ["Loss of Cl from MH2Cl2 as a radical, in the gas", "Loss of X from CH2X2 as a radical, in the gas", "Loss of Cl from CClₙH₄₋ₙ as a radical, in the gas"], "method": {"program": "The DFT code, in Gaussian basis sets, with all electrons and scalar relativity (X2C).", "structures": "Shapes, conformers and spins were searched with the learned potential OrbMol-v2. The lowest few of each spin were then relaxed in PBE0-D3(BJ), which also gave the harmonic vibrations. That used x2c-TZVPPall on C and H, and the energies' basis on other atoms.", "energies": "Single points on those structures, each with a search for lower electronic states, in x2c-TZVPPall (quadruple zeta from K on) with added diffuse functions, and with no counterpoise correction. Open shells are unrestricted, and so is a singlet where that lowers it. Each species has the spin that is lowest in ωB97M-V, which is the main method. ωB97M(2) is a double hybrid.", "CCSD(T)": "On restricted Hartree–Fock orbitals, in x2c-TZVPPall, plus MP2's change on going to x2c-QZVPPall with added diffuse functions. Hf to Hg instead have cc-pwCVTZ-PP and cc-pwCVQZ-PP, with core potentials. The valence is correlated, with any shells just under it, and the rest is frozen. It isn't extrapolated to a complete basis.", "thermal_terms": "An ideal gas at 1 bar, of rigid rotors with PBE0-D3(BJ)'s unscaled harmonic vibrations. The entropy of modes under about 100 cm⁻¹ is damped by Grimme's formula. Only one conformer counts, so entropies and free energies of floppy molecules are rough. All the methods share these terms, and the spin–orbit shift.", "charges_and_bond_orders": "Intrinsic charges and spin populations come from the DFT code's own form of intrinsic atomic orbitals, and bond orders are Wiberg–Mayer indices in similar orbitals.", "spin_orbit_coupling": "Only degenerate radicals' first-order lowering is counted, from their PBE0 orbitals, or for a free atom from the DFT code's built-in PBE atom."}, "check_against_measurements": "On 36 measured main-group bond enthalpies (nearly all to H, halogens or alkyls, and none of them to Ga or In), ωB97M-V is off by a mean of 10 kJ/mol (3.1%), and passes the marks that were set beforehand. Its changes between like molecules are 18% off, and 40 of the 40 clear ones have the right sign. The other methods' mean errors are PBE0-D3(BJ) 4.7% on 39, r²SCAN-D4 5.4% on 39, ωB97M(2) 3.3%, CCSD(T) 3.3% on 38. Cases that the two ωB97M functionals were probably fitted to don't count for those.", "check_of_the_search": "Of 139 random reactions that were searched again, with 2.5 times the effort and other random starts, 0 of 263 species and 2 of 32 saddles came out over 4 kJ/mol lower. The largest fall in a barrier was 41 kJ/mol (13%). The reaction enthalpies moved by a mean of 0.1 kJ/mol (0.04%). That leaves out 1 whose repeat hadn't ended.", "products_less_reactants": {"enthalpy_at_298_K_kJ_per_mol": {"ωB97M-V": 331.8, "PBE0-D3(BJ)": 325.1, "r²SCAN-D4": 313.9, "ωB97M(2)": 330.6, "CCSD(T)": 323.7}, "agreement": "The 5 values agree on its sign. They span 18 kJ/mol, or 5% of ωB97M-V's.", "its_parts_kJ_per_mol": {"ωB97M-V electronic energy": 346.9, "spin–orbit shift": -3.7, "PBE0-D3(BJ) zero-point energy": -17.4, "heating to 298 K": 6.0}, "PBE0-D3(BJ)_entropy_at_298_K_J_per_mol_K": 141, "ωB97M-V_Gibbs_energy_at_1_bar_kJ_per_mol": {"298 K": 290, "500 K": 260, "700 K": 230}, "D3(BJ)_dispersion's_part_of_PBE0's_value_kJ_per_mol": 4.4}, "the_broken_bond_in_PBE0-D3(BJ)": {"ligand": "Cl", "distances_Å": {"C–Cl": 1.763}, "bond_order": 1.01, "relaxed_force_constant_N_per_m": 303, "ligand's_intrinsic_charge_e": -0.07, "ligand's_Bader_charge_e": -0.23, "electronic_energy_to_part_the_unrelaxed_fragments_kJ_per_mol": 367, "their_relaxation_afterwards_kJ_per_mol": {"the rest": -27, "the ligand": 0}}, "ceilings_on_the_rate": {"method": "A rough ceiling, as no path was searched: the equilibrium constant, times the rate at which the two products would rejoin if every collision of hard spheres 5 Å across did so, and at most kT/h. A barrier to rejoining, a change of spin or the need to line up makes the real rate lower, perhaps by powers of ten. It's the forward rate alone, in the high-pressure limit, so a small molecule at a reactor's pressure can be far slower, and a surface far faster. The rates aren't checked against measurements, and an error of 10 kJ/mol changes one 8-fold at 300 °C. The methods share their entropies, whose error can be tenfold too, and isn't in the spread.", "200 °C": {"log10_of_the_rate_per_s": {"ωB97M-V": -19.3, "PBE0-D3(BJ)": -18.5, "r²SCAN-D4": -17.3, "ωB97M(2)": -19.1, "CCSD(T)": -18.4}, "spread_across_methods_in_powers_of_ten": 2.0, "in_ωB97M-V": {"set_by": "the products' parting", "ΔH_kJ_per_mol": 334, "log10_of_the_prefactor_of_exp(−ΔH/RT)_per_s": 17.6}}, "300 °C": {"log10_of_the_rate_per_s": {"ωB97M-V": -12.9, "PBE0-D3(BJ)": -12.2, "r²SCAN-D4": -11.2, "ωB97M(2)": -12.7, "CCSD(T)": -12.1}, "spread_across_methods_in_powers_of_ten": 1.6, "in_ωB97M-V": {"set_by": "the products' parting", "ΔH_kJ_per_mol": 335, "log10_of_the_prefactor_of_exp(−ΔH/RT)_per_s": 17.7}}, "400 °C": {"log10_of_the_rate_per_s": {"ωB97M-V": -8.3, "PBE0-D3(BJ)": -7.8, "r²SCAN-D4": -7.0, "ωB97M(2)": -8.3, "CCSD(T)": -7.7}, "spread_across_methods_in_powers_of_ten": 1.4, "in_ωB97M-V": {"set_by": "the products' parting", "ΔH_kJ_per_mol": 336, "log10_of_the_prefactor_of_exp(−ΔH/RT)_per_s": 17.7}}}, "species": [{"species": "CH2Cl2", "name": "dichloromethane", "formula": "CH2Cl2", "spin": "singlet", "starts_relaxed": {"by the learned potential": 16, "by DFT, until clearly higher": 3}, "in_PBE0-D3(BJ)": {"bonds_to_the_centre": [{"ligand": "H", "count": 2, "distances_Å": {"C–H": 1.085}, "bond_order": 0.92, "relaxed_force_constant_N_per_m": 549, "ligand's_intrinsic_charge_e": 0.23}, {"ligand": "Cl", "count": 2, "distances_Å": {"C–Cl": 1.763}, "bond_order": 1.01, "relaxed_force_constant_N_per_m": 303, "ligand's_intrinsic_charge_e": -0.07}], "angles_degrees": {"Cl–C–Cl": [113], "Cl–C–H": [108], "H–C–H": [112]}, "centre's_charge_e": {"intrinsic": -0.32, "Bader": 0.28}, "dipole_moment_D": 1.62, "highest_filled_level_eV": -8.72, "orbital_gap_eV": 8.24, "zero_point_energy_kJ_per_mol": 77.4, "entropy_at_298_K_J_per_mol_K": 270, "strongest_harmonic_infrared_bands_[cm⁻¹,km/mol]": [[731, 11], [770, 138], [902, 2], [1285, 35], [3129, 5]], "atoms_Å": "C 0.000 0.000 0.000; H -0.512 -0.952 -0.083; H -0.692 0.832 -0.079; Cl 0.768 0.074 1.585; Cl 1.155 0.119 -1.326"}}, {"species": "CH2Cl", "name": "chlorodihydridocarbon", "formula": "CH2Cl", "spin": "doublet", "⟨S²⟩_in_ωB97M-V": 0.754, "starts_relaxed": {"by the learned potential": 16, "by DFT, until clearly higher": 3}, "in_PBE0-D3(BJ)": {"bonds_to_the_centre": [{"ligand": "H", "count": 2, "distances_Å": {"C–H": 1.077}, "bond_order": 0.93, "relaxed_force_constant_N_per_m": 582, "ligand's_intrinsic_charge_e": 0.21}, {"ligand": "Cl", "count": 1, "distances_Å": {"C–Cl": 1.686}, "bond_order": 1.24, "relaxed_force_constant_N_per_m": 422, "ligand's_intrinsic_charge_e": 0.04}], "angles_degrees": {"Cl–C–H": [118], "H–C–H": [124]}, "centre's_charge_e": {"intrinsic": -0.46, "Bader": 0.06}, "centre's_intrinsic_spin_population": 0.95, "dipole_moment_D": 1.06, "highest_filled_level_eV": -6.31, "orbital_gap_eV": 4.49, "zero_point_energy_kJ_per_mol": 60.0, "entropy_at_298_K_J_per_mol_K": 246, "strongest_harmonic_infrared_bands_[cm⁻¹,km/mol]": [[236, 69], [865, 30], [1412, 7], [3186, 6]], "atoms_Å": "C 0.000 0.000 0.000; H -0.238 -0.978 -0.384; H -0.404 0.919 -0.392; Cl 1.068 0.100 1.300"}}, {"species": "Cl", "name": "chlorine atom", "formula": "Cl", "smiles": "[Cl]", "spin": "doublet", "⟨S²⟩_in_ωB97M-V": 0.752}], "run_times": ["search over shapes, conformers and spins, with the learned potential OrbMol-v2, 2 runs (4 to 5 atoms): 15 to 27 s each on 4 vCPUs (AMD EPYC).", "PBE0-D3(BJ) relaxations and vibrations, in the DFT code, 3 runs (1 to 5 atoms): 5 to 45 s each on 4 vCPUs (AMD EPYC, Intel Xeon).", "single points in four functionals, with PBE0's charges and bond orders, in the DFT code, 3 runs (1 to 5 atoms): 7 to 26 s each on 4 vCPUs (AMD EPYC, Intel Xeon).", "CCSD(T) in a triple-zeta basis, and MP2 in a quadruple-zeta one, in the DFT code, 3 runs (1 to 5 atoms): 4 to 14 s each on 4 vCPUs (AMD EPYC).", "PBE0-D3(BJ) single points of the two unrelaxed fragments, in the DFT code (4 atoms): 4 s on 4 vCPUs (AMD EPYC)."]}